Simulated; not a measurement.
{"formula": "ZnS", "space_group": "P6_3mc", "property": "vacancy", "of": {"defect": "S vacancy", "site": ["S", "2b", "1/3", "2/3", 0.1752], "charge": 0}, "method": {"name": "r²SCAN supercell, relaxed in a fixed cell", "program": "dft", "known_error": "In 25 pure metals the vacancy's energy was 0.3 eV from the measured one on average and up to 1.1 eV off, and five vacancies other than O's in compounds with a gap were 0.2 to 1.1 eV too low; no alloy or metallic compound was checked, and of magnetic compounds only two oxides, whose O vacancies were 0.3 and 0.9 eV too high."}, "notes": ["It is in a supercell of 140 atoms that repeats every 10.1 Å.", "In the compound the chemical potential of S is at most its element's, and wherever it is lower, the vacancy costs less by as much.", "Only the neutral defect was calculated, though in a crystal with a gap a charged one may cost less.", "An element's sites are numbered in the order in which the structure lists them.", "The remaining notes are on the crystal's structure and ground state.", "The gap in r²SCAN is typically 20 to 30% too narrow, by our tests."], "structure": {"cell": {"a": 3.811, "c": 31.137}, "sites": [["Zn", "2a", 0, 0, 0], ["Zn", "2a", 0, 0, 0.2002], ["Zn", "2b", "1/3", "2/3", 0.1001], ["Zn", "2b", "1/3", "2/3", 0.4001], ["Zn", "2b", "1/3", "2/3", 0.8001], ["S", "2a", 0, 0, 0.0749], ["S", "2a", 0, 0, 0.2751], ["S", "2b", "1/3", "2/3", 0.1752], ["S", "2b", "1/3", "2/3", 0.475], ["S", "2b", "1/3", "2/3", 0.8751]], "relaxed_in": "r²SCAN", "starting_structure": "a measured one from the Crystallography Open Database"}, "values": {"formation_energy_with_its_atom_put_in_its_element_eV": 4.01, "the_same_with_no_atom_moved_eV": 4.6, "element_as": "orthorhombic S₈ (space group Fddd)", "change_of_net_moment_muB": 0.0}, "ground_state": {"method": "r²SCAN", "program": "dft", "energy_above_hull_meV_per_atom": 0, "magnetic_order": "none"}, "notes_on_the_results": {"notes": ["Of the sites that DFT relaxed, the cheapest is S3.", "Relaxing moves the nearest atoms: 4 Zn by between 0.51 Å inwards and 0.44 Å outwards. The distances that shorten by 0.4 Å or more, to under 3.6 Å, are 3 Zn–Zn from 3.81 to 2.89 Å.", "The crystal's gap in r²SCAN is 2.72 eV, and the vacancy leaves no level deep in it, and no free electrons or holes. Its filled levels lie in the valence band or near it, so any electrons that it frees lie that low, which doesn't rule out a deep donor.", "A learned potential (PET-OMat) gave DFT its first guesses. It also pushed the atoms around this vacancy to look for other minima, and the lowest that it reached in that way led DFT to the form that counts. Such a search can miss a still lower one. Also relaxed: S5 from a pushed guess, 0.01 eV higher (its largest move is Zn's 0.54 Å and its shortest new contact is Zn–Zn at 2.89 Å); S4 from a pushed guess, 0.01 eV higher (its largest move is Zn's 0.54 Å and its shortest new contact is Zn–Zn at 2.88 Å); S2 from a pushed guess, 0.01 eV higher (its largest move is Zn's 0.53 Å and its shortest new contact is Zn–Zn at 2.88 Å); S1 from a pushed guess, 0.02 eV higher; S3 from its first guess, 0.09 eV higher; S5 from its first guess, 0.09 eV higher; S4 from its first guess, 0.09 eV higher; S2 from its first guess, 0.09 eV higher; S1 from its first guess, 0.09 eV higher."]}, "run_times": {"this_property": ["Choice of a supercell: 1 s on 16 vCPUs (Intel Xeon).", "The learned potential PET-OMat, relaxations of a supercell with a vacancy (139 atoms, 5 defect positions): 2.2 min on 16 vCPUs (AMD EPYC).", "r²SCAN relaxation in a fixed cell, 16 runs (4 k-points): from 36 s (139 atoms, 3 steps) to 2.3 min (139 atoms, 6 steps) on 16 vCPUs (AMD EPYC), summing to 18 min.", "r²SCAN single point, 46 runs: from 15 s (20 atoms, 63 k-points) to 2.2 min (139 atoms, 9 k-points) on 16 vCPUs (AMD EPYC), summing to 53 min.", "r²SCAN single point (20 atoms, 28 k-points): 23 s on 4 vCPUs (AMD EPYC).", "Together these used 19 vCPU-hours.", "Its runs, timed or not, include those on the perfect crystal, but not any shared ones behind its element's energy."]}}